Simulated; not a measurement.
{"formula": "TaN", "space_group": "Fm-3m", "property": "relaxed structure and ground state", "method": {"name": "PBEsol", "program": "dft", "in_general": "The crystal is relaxed with density functional theory in a plane-wave PAW code, using PBEsol, a GGA functional, with spin. DFT starts from a learned potential's guess (PET-MAD or PET-OMat) where that lies near the starting structure, and from the starting structure too where the guess goes far. A few collinear magnetic orders are tried wherever a moment survives, and the relaxation keeps the starting symmetry unless such an order lowers it. All this is at 0 K, for perfectly ordered crystals, without zero-point energy, spin–orbit coupling, a Hubbard U or long-range dispersion forces."}, "values": {"volume_Å3_per_atom": 10.47, "density_g_per_cm3": 15.46, "formation_energy_eV_per_atom": -1.044, "band_gap_eV": 0.0, "magnetic_order": "none"}, "structure": {"cell": {"a": 4.376}, "sites": [["Ta", "4a", 0, 0, 0], ["N", "4b", 0.5, 0.5, 0.5]], "relaxed_in": "PBEsol", "starting_structure": "a calculated one from the Materials Project", "before_relaxation": {"space_group": "Fm-3m", "cell": {"a": 4.423}, "sites": [["Ta", "4a", 0, 0, 0], ["N", "4b", 0.5, 0.5, 0.5]]}}, "notes_on_the_results": {"notes": ["Relaxed TaN: space group Fm-3m, 2 atoms in the primitive cell, 10.47 Å³ per atom, 15.46 g/cm³", "Neighbours: Ta has 6 N at 2.19 Å and 12 Ta at 3.09 Å [TaN₆ octahedron]. N has 6 Ta at 2.19 Å.", "Formation energy: −1.044 eV per atom, from bcc Ta (space group Im-3m) and N₂ molecules.", "Magnetism: no moments. No lower state came from starting with parallel spins.", "Band gap (PBEsol): none, so it is a metal. The density of states at the Fermi level, averaged over about 0.1 eV, is 0.37 per eV per atom."]}, "run_times": {"this_calculation": ["PBEsol single point, 4 runs (2 atoms): from 1 s (432 k-points, spin-polarised) to 3 s (14×14×14 k-mesh, spin-polarised, light settings) on 4 vCPUs (Intel Xeon), summing to 7 s.", "PBEsol relaxation, 2 runs (2 atoms): 5 s (16×16×16 k-mesh, 5 steps) and 8 s (21×21×21 k-mesh, 4 steps) on 4 vCPUs (Intel Xeon).", "PBEsol single point with band energies (2 atoms, 13×13×13 k-mesh, bands at 298 k-points): 2 s on 4 vCPUs (Intel Xeon).", "Together these used 88 vCPU-seconds."]}}